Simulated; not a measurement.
{"formula": "PdAu6Al2", "space_group": "C2/m", "property": "optical response and colour of a metal", "method": {"name": "r²SCAN", "program": "dft", "known_error": "In our tests on 21 metals, its reflectance near 633 nm missed the measured one by 4 percentage points in the median, but by 19 to 28 in copper, TiN and AuAl₂, and in an earlier test by 38 in VN."}, "notes": ["The spectrum is that of independent particles, without local fields or spin–orbit coupling. The free electrons' damping isn't calculated, but taken as 0.1 eV. The transitions between bands are smeared by 0.1 eV, and their lifetimes, which would smooth peaks and dips, are left out.", "A reflectance is a flat surface's at normal incidence, and the colour is that of its mirror reflection in daylight. They and ε are means over polarisations. The film is free-standing and has that mean ε, and the sunlight is AM1.5G. The sphere is far smaller than the wavelength, and a value for a range is a mean over photon energy.", "r²SCAN puts the filled d bands of Au too high, so any transitions from them begin too low, in a true metal by some tenths of an eV.", "The lowest plasmon is taken as the first energy at which ε₁ rises through zero with an ε₂ under 2, or under 5 if that zero is sharp."], "values": {"unscreened_plasma_energy_of_free_electrons_eV": 6.31, "least_unscreened_plasma_energy_over_polarisations_eV": 5.67, "polarisation_of_plasmon_and_onset": "in the direction in which the crystal conducts best", "lowest_plasmon_eV": null, "interband_onset_eV": null, "reflectance_percent": {"450 nm": 52, "550 nm": 59, "633 nm": 71, "650 nm": 73}, "permittivity_at_633_nm": {"ε1": -11, "ε2": 11}, "interband_ε2": {"0.5 eV": 125, "0.75 eV": 52, "1 eV": 28, "1.25 eV": 20, "1.5 eV": 16, "2 eV": 9.8, "3 eV": 9.1, "5 eV": 5.4}, "plasmonic_quality_−ε1/ε2_at_633_nm": 1.1, "colour_CIELAB": {"L*": 82, "a*": 5, "b*": 8, "C*": 10}, "sunlight_absorbed_by_an_opaque_piece_percent": 28, "daylight_through_a_10_nm_film_percent": 36, "width_of_hyperbolic_range_eV": 0.0, "absorption_of_a_small_sphere_in_water_um2_per_um3": {"400 to 700 nm": 24, "700 to 1350 nm": 3.1}, "mean_interband_ε2_from_800_to_2500_nm": 40}, "structure": {"cell": {"a": 12.595, "b": 3.754, "c": 6.568, "beta": 106.58}, "sites": [["Pd", "2a", 0, 0, 0], ["Au", "4i", 0.0997, 0, 0.6582], ["Au", "4i", 0.2073, 0, 0.3357], ["Au", "4i", 0.3344, 0, 0.0034], ["Al", "4i", 0.4477, 0, 0.6925]], "relaxed_in": "r²SCAN", "starting_structure": "a calculated one from the Alexandria database"}, "ground_state": {"method": "r²SCAN", "program": "dft", "energy_above_hull_meV_per_atom": 49, "magnetic_order": "none"}, "notes_on_the_results": {"notes": ["The free electrons' plasma energy is 6.31 eV (6.8 along b, 6.4 nearly perpendicular to the ab plane and 5.7 at 4° from a). The plasmon is given for light polarised in the direction in which the crystal conducts best. That polarisation's ε₁ first rises through zero at 5.83 eV, but with an ε₂ of 4.4 that is too damped to count as a plasmon. With such a loss a zero counts only if its width is under a fifth of its energy, and this one's width is 4.81 eV. That polarisation has no plasmon up to 23 eV.", "For light polarised in the direction in which the crystal conducts best, the ε₂ of the transitions between bands is already over 1 at 0.3 eV, the lowest energy that is looked at, so no onset is given.", "At 633 nm, depending on the polarisation, the reflectance runs from 69 to 73%, a contrast of 3 points by the unrounded values.", "The absorption of a small sphere of it in water has no strong, clear peak between 0.5 and 5 eV, but rises to 80 μm² per μm³ by 5 eV. The sphere's plasmon needs ε₁ near −3.5 and a small ε₂.", "From 7.48 eV to 8 eV, the highest that is looked at, ε₁ is negative for one polarisation and positive for another, and that is the widest of several such stretches. But to count as hyperbolic it has to be larger in size than ε₂ in both, and no such range is 0.05 eV wide. Within that stretch it comes nearest at 7.72 eV, where ε is −0.09 + 4.2i nearly perpendicular to the ab plane and 0.22 + 4.2i along b.", "The remaining notes are on the crystal's structure and ground state.", "Another structure of this formula, one from Alexandria in space group Fmmm, lies 11 meV per atom below the crystal."]}, "run_times": {"this_property": ["r²SCAN single point with independent-particle optics (9 atoms, 432 k-points, 121 bands, k·p interpolation between the k-points): 3.2 min on 4 vCPUs (Intel Xeon)."]}}